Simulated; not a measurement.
{"pair": "Zr–Sn", "atomic_numbers": [40, 50], "series": ["Short-range repulsion between Zr and another atom", "Short-range repulsion between Sn and another atom"], "about": "The energy of two neutral atoms as they're pushed together, over that of the separate atoms in the same method. It sets how an ion scatters and slows in plasma etching, sputtering and implantation. Each value is that of the lowest electronic state found with the nuclei at rest. A real collision can be too fast to stay in that state, and can eject electrons, and in a solid the neighbours change the last few eV.", "method": "All-electron calculations in PySCF, spin-unrestricted, with scalar relativity (spin-free X2C), Gaussian nuclei, density fitting and no spin–orbit coupling. The basis is Dyall's uncontracted all-electron triple-zeta one, to which we added even-tempered diffuse functions, and d and f functions in its gaps. It has no counterpoise correction. Of the functionals, r²SCAN is the main one, and only ωB97M-V has a term for dispersion.", "search": "At each distance r²SCAN searched the spins and the numbers of filled σ, π, δ and φ orbitals, in the like double-zeta basis, with real orbitals and the symmetry C2v. It moved one electron at a time, tried the neighbouring distances' configurations and orbitals, and tried opposite spins on the two atoms. The other methods ranked up to twelve of its configurations within 2 eV of its lowest, in that basis. Its own lowest few and each of theirs were then run in the triple-zeta basis, where each method gives its lowest. They all start from r²SCAN's orbitals, so they can miss a state that it puts higher or lacks, as where Hartree–Fock would part the two spins further, or slide into another of the same symmetry. No solution's stability was tested, so one may be a saddle point, and too high. For each free atom, up to eight within 2 eV were run in every method. A d-block atom was also run from every high-spin filling of its s and d orbitals, and of their hybrids. Under about 100 eV, Hartree–Fock then made a like search of its own for the pair, and gives the lower of its two results. MP2 and CCSD(T) weren't run on that search's states.", "correlated_methods": "CCSD(T) is unrestricted MP2 in the triple-zeta basis, plus the difference between CCSD(T) and MP2 in the double-zeta one, without its highest empty orbitals. For the pair it's the lowest over the configurations that are lowest in r²SCAN, ωB97M-V or MP2. A run with an amplitude over 0.6 has broken down, and isn't counted, for the pair or for an atom. CCSD(T) also needs the same Hartree–Fock determinant in both bases. So under 100 eV it isn't given where a jump in the difference between their MP2 correlation energies suggests otherwise, as at about 0.2% of points. MP2 and CCSD(T) correlate the outer 26 of the 90 electrons, and are given only at distances where a gap still lies between those and the rest. In MP2 tests of four heavy pairs that freeze shallow shells, that raised the repulsion by up to 4% at 20 to 110 eV, and by up to 16% at a few eV.", "formulas": "ZBL, Kr–C and Molière aren't calculations of this pair. They're the general screened Coulomb formulas that simulators of sputtering and implantation use, with the last two on Firsov's screening length, as in SDTrimSP's manual (Mutzke et al., report IPP 2019-02).", "numerical_checks": "A sample of 89 pairs was searched again, about twice as widely. Atoms with open d shells are the hardest to search, and there is one such atom in 39 of those pairs, and two in 14. Of the sample's 1845 distances, the second search was over 0.05 eV lower at 5 (at worst by 0.08 eV, for Mg–La at 2.2 Å, or 4% of its energy of 2.11 eV), and the first at 4 (at worst by 0.12 eV, for Br–Zr at 2 Å, or 7.1% of its energy of -1.67 eV). At 24 test geometries of 12 pairs, a much finer grid, exact integrals on the same density, and dropping fewer nearly dependent functions each moved r²SCAN's repulsion by at most 0.004 eV, and at most 0.7%.", "lab_check": "This sort of pair hasn't been checked against measurements, which we have only for pairs of noble gases. Pairs of noble gases missed our check against 26 curves of 14 pairs, which were fitted to the scattering of fast beams between 1954 and 1974, and mostly come from one review (Leonas, Sov. Phys. Usp. 15, 266 (1973)). At the middles of those curves, from 0.4 to 78 eV, r²SCAN's closest approach is off by a mean 5.4% (the mark was 5%, the signed mean is +3.7% and the worst 13%), CCSD(T)'s by 5.4% and the ZBL formula's by 9.7%. In its changes between pairs, of a mean 0.61 Å, r²SCAN is off by 21% (the mark was a third), with the right sign in 219 of the 222 over 0.1 Å.", "doubts": ["CCSD(T) puts the free Zr atom's configuration that is lowest in r²SCAN 0.7 eV over another. So the two methods' curves end in unlike atoms, and r²SCAN's last few eV are less sure, as are the formulas' errors against them.", "Some of these results are doubtful; see the notes after them."], "free_atoms_in_r²SCAN": {"Zr": {"spin": 4, "highest_filled_level_eV": -3.19, "spin_in_other_methods": {"LDA": 2, "ωB97M-V": 2, "Hartree–Fock": 2, "MP2": 2, "CCSD(T)": 2}}, "Sn": {"spin": 2, "highest_filled_level_eV": -4.41}}, "energies_eV": [{"distance_Å": 0.3, "r²SCAN": 11659.6, "LDA": 11630.9, "PBE0": 11652.3, "ωB97M-V": 11659.3, "Hartree–Fock": 11673.5, "ZBL": 11975.8, "Kr–C": 11308.3, "Molière": 12062.4}, {"distance_Å": 0.35, "r²SCAN": 8009.2, "LDA": 7984.6, "PBE0": 8004.8, "ωB97M-V": 8010.3, "Hartree–Fock": 8030.1, "ZBL": 8006.0, "Kr–C": 7542.5, "Molière": 8423.7}, {"distance_Å": 0.4, "r²SCAN": 5510.5, "LDA": 5490.2, "PBE0": 5506.3, "ωB97M-V": 5510.4, "Hartree–Fock": 5525.2, "MP2": 5517.4, "CCSD(T)": 5519.3, "ZBL": 5540.5, "Kr–C": 5195.7, "Molière": 6064.9}, {"distance_Å": 0.45, "r²SCAN": 3919.5, "LDA": 3902.3, "PBE0": 3916.4, "ωB97M-V": 3919.8, "Hartree–Fock": 3932.8, "MP2": 3925.8, "CCSD(T)": 3927.1, "ZBL": 3941.8, "Kr–C": 3673.6, "Molière": 4462.3}, {"distance_Å": 0.5, "r²SCAN": 2890.1, "LDA": 2876.8, "PBE0": 2887.6, "ωB97M-V": 2890.8, "Hartree–Fock": 2900.3, "MP2": 2894.8, "CCSD(T)": 2895.8, "ZBL": 2868.1, "Kr–C": 2654.1, "Molière": 3335.9}, {"distance_Å": 0.6, "r²SCAN": 1672.0, "LDA": 1661.2, "PBE0": 1670.1, "ωB97M-V": 1672.6, "Hartree–Fock": 1682.2, "MP2": 1674.9, "CCSD(T)": 1676.2, "ZBL": 1600.1, "Kr–C": 1459.1, "Molière": 1928.3}, {"distance_Å": 0.7, "r²SCAN": 992.1, "LDA": 983.5, "PBE0": 990.5, "ωB97M-V": 992.7, "Hartree–Fock": 1000.8, "MP2": 993.6, "CCSD(T)": 995.2, "ZBL": 940.9, "Kr–C": 845.7, "Molière": 1150.0}, {"distance_Å": 0.8, "r²SCAN": 590.2, "LDA": 583.7, "PBE0": 589.0, "ωB97M-V": 590.7, "Hartree–Fock": 596.7, "MP2": 590.4, "CCSD(T)": 591.9, "ZBL": 575.3, "Kr–C": 509.6, "Molière": 700.9}, {"distance_Å": 0.9, "r²SCAN": 364.1, "LDA": 359.0, "PBE0": 363.2, "ωB97M-V": 364.5, "Hartree–Fock": 369.3, "MP2": 363.6, "CCSD(T)": 365.0, "ZBL": 362.7, "Kr–C": 315.9, "Molière": 434.0}, {"distance_Å": 1.0, "r²SCAN": 234.3, "LDA": 230.0, "PBE0": 233.6, "ωB97M-V": 234.6, "Hartree–Fock": 239.0, "MP2": 233.6, "CCSD(T)": 235.0, "ZBL": 234.6, "Kr–C": 200.0, "Molière": 272.2}, {"distance_Å": 1.1, "r²SCAN": 155.5, "LDA": 151.7, "PBE0": 154.8, "ωB97M-V": 155.7, "Hartree–Fock": 160.0, "MP2": 154.7, "CCSD(T)": 156.1, "ZBL": 155.2, "Kr–C": 128.6, "Molière": 172.4}, {"distance_Å": 1.2, "r²SCAN": 104.8, "LDA": 101.3, "PBE0": 104.2, "ωB97M-V": 105.0, "Hartree–Fock": 109.3, "MP2": 104.0, "CCSD(T)": 105.4, "ZBL": 104.7, "Kr–C": 83.75, "Molière": 110.2}, {"distance_Å": 1.3, "r²SCAN": 70.91, "LDA": 67.77, "PBE0": 70.45, "ωB97M-V": 71.07, "Hartree–Fock": 75.29, "MP2": 70.19, "CCSD(T)": 71.55, "ZBL": 71.88, "Kr–C": 55.05, "Molière": 70.86}, {"distance_Å": 1.4, "r²SCAN": 48.0, "LDA": 45.15, "PBE0": 47.6, "ωB97M-V": 48.13, "Hartree–Fock": 52.15, "MP2": 47.35, "CCSD(T)": 48.59, "ZBL": 50.18, "Kr–C": 36.46, "Molière": 45.85}, {"distance_Å": 1.5, "r²SCAN": 32.04, "LDA": 29.61, "PBE0": 31.9, "ωB97M-V": 32.48, "Hartree–Fock": 35.93, "MP2": 31.67, "CCSD(T)": 32.67, "ZBL": 35.56, "Kr–C": 24.3, "Molière": 29.82}, {"distance_Å": 1.6, "r²SCAN": 21.1, "LDA": 18.94, "PBE0": 21.02, "ωB97M-V": 21.56, "Hartree–Fock": 24.78, "MP2": 20.84, "CCSD(T)": 21.69, "ZBL": 25.55, "Kr–C": 16.28, "Molière": 19.48}, {"distance_Å": 1.8, "r²SCAN": 8.605, "LDA": 6.809, "PBE0": 8.584, "ωB97M-V": 9.073, "Hartree–Fock": 11.85, "MP2": 8.409, "CCSD(T)": 9.099, "ZBL": 13.66, "Kr–C": 7.4, "Molière": 8.409}, {"distance_Å": 2.0, "r²SCAN": 2.501, "LDA": 0.728, "PBE0": 2.342, "ωB97M-V": 2.803, "Hartree–Fock": 5.36, "MP2": 2.327, "CCSD(T)": 2.676, "ZBL": 7.6, "Kr–C": 3.408, "Molière": 3.675}, {"distance_Å": 2.2, "r²SCAN": -0.347, "LDA": -2.027, "PBE0": -0.483, "ωB97M-V": 0.003, "Hartree–Fock": 2.018, "MP2": -0.438, "CCSD(T)": -0.34, "ZBL": 4.358, "Kr–C": 1.586, "Molière": 1.623}, {"distance_Å": 2.4, "r²SCAN": -1.518, "LDA": -3.108, "PBE0": -1.604, "ωB97M-V": -1.131, "Hartree–Fock": 0.364, "MP2": -1.322, "CCSD(T)": -1.438, "ZBL": 2.558, "Kr–C": 0.744, "Molière": 0.722}], "closest_approach": {"about": "The turning point of a head-on collision with that energy in the centre-of-mass frame, by interpolating each method's energies.", "values": [{"energy_eV": 1, "distance_Å": {"r²SCAN": 2.085, "LDA": 1.986, "PBE0": 2.074, "ωB97M-V": 2.107, "Hartree–Fock": 2.295, "MP2": 2.073, "CCSD(T)": 2.088, "ZBL": 2.769, "Kr–C": 2.322, "Molière": 2.319}, "formulas'_errors_in_%_of_r²SCAN's_distance": {"ZBL": 32.8, "Kr–C": 11.4, "Molière": 11.3}, "of_the_methods_but_Hartree–Fock": {"spread_in_%_of_r²SCAN's_distance": 5.8, "against_ZBL": "all stop the atoms closer together"}}, {"energy_eV": 3, "distance_Å": {"r²SCAN": 1.976, "LDA": 1.906, "PBE0": 1.97, "ωB97M-V": 1.991, "Hartree–Fock": 2.128, "MP2": 1.968, "CCSD(T)": 1.985, "ZBL": 2.339, "Kr–C": 2.033, "Molière": 2.049}, "formulas'_errors_in_%_of_r²SCAN's_distance": {"ZBL": 18.4, "Kr–C": 2.9, "Molière": 3.7}, "of_the_methods_but_Hartree–Fock": {"spread_in_%_of_r²SCAN's_distance": 4.3, "against_ZBL": "all stop the atoms closer together"}}, {"energy_eV": 10, "distance_Å": {"r²SCAN": 1.769, "LDA": 1.732, "PBE0": 1.769, "ωB97M-V": 1.779, "Hartree–Fock": 1.845, "MP2": 1.765, "CCSD(T)": 1.78, "ZBL": 1.905, "Kr–C": 1.723, "Molière": 1.758}, "formulas'_errors_in_%_of_r²SCAN's_distance": {"ZBL": 7.7, "Kr–C": -2.6, "Molière": -0.6}, "of_the_methods_but_Hartree–Fock": {"spread_in_%_of_r²SCAN's_distance": 2.7, "against_ZBL": "all stop the atoms closer together"}}, {"energy_eV": 30, "distance_Å": {"r²SCAN": 1.516, "LDA": 1.497, "PBE0": 1.515, "ωB97M-V": 1.52, "Hartree–Fock": 1.549, "MP2": 1.513, "CCSD(T)": 1.521, "ZBL": 1.551, "Kr–C": 1.448, "Molière": 1.499}, "formulas'_errors_in_%_of_r²SCAN's_distance": {"ZBL": 2.3, "Kr–C": -4.5, "Molière": -1.1}, "of_the_methods_but_Hartree–Fock": {"spread_in_%_of_r²SCAN's_distance": 1.6, "against_ZBL": "all stop the atoms closer together"}}, {"energy_eV": 100, "distance_Å": {"r²SCAN": 1.212, "LDA": 1.203, "PBE0": 1.211, "ωB97M-V": 1.212, "Hartree–Fock": 1.224, "MP2": 1.21, "CCSD(T)": 1.214, "ZBL": 1.212, "Kr–C": 1.158, "Molière": 1.222}, "formulas'_errors_in_%_of_r²SCAN's_distance": {"ZBL": 0.0, "Kr–C": -4.4, "Molière": 0.8}, "of_the_methods_but_Hartree–Fock": {"spread_in_%_of_r²SCAN's_distance": 0.9, "against_ZBL": "they disagree on the sign"}}, {"energy_eV": 300, "distance_Å": {"r²SCAN": 0.943, "LDA": 0.939, "PBE0": 0.942, "ωB97M-V": 0.943, "Hartree–Fock": 0.947, "MP2": 0.942, "CCSD(T)": 0.944, "ZBL": 0.943, "Kr–C": 0.911, "Molière": 0.979}, "formulas'_errors_in_%_of_r²SCAN's_distance": {"ZBL": 0.0, "Kr–C": -3.4, "Molière": 3.8}, "of_the_methods_but_Hartree–Fock": {"spread_in_%_of_r²SCAN's_distance": 0.4, "against_ZBL": "they disagree on the sign"}}, {"energy_eV": 1000, "distance_Å": {"r²SCAN": 0.698, "LDA": 0.697, "PBE0": 0.698, "ωB97M-V": 0.699, "Hartree–Fock": 0.7, "MP2": 0.699, "CCSD(T)": 0.699, "ZBL": 0.688, "Kr–C": 0.668, "Molière": 0.728}, "formulas'_errors_in_%_of_r²SCAN's_distance": {"ZBL": -1.5, "Kr–C": -4.3, "Molière": 4.2}, "of_the_methods_but_Hartree–Fock": {"spread_in_%_of_r²SCAN's_distance": 0.3, "against_ZBL": "all stop the atoms farther apart"}}, {"energy_eV": 3000, "distance_Å": {"r²SCAN": 0.4937, "LDA": 0.4929, "PBE0": 0.4935, "ωB97M-V": 0.4937, "Hartree–Fock": 0.4943, "MP2": 0.4939, "CCSD(T)": 0.494, "ZBL": 0.4927, "Kr–C": 0.4808, "Molière": 0.519}, "formulas'_errors_in_%_of_r²SCAN's_distance": {"ZBL": -0.2, "Kr–C": -2.6, "Molière": 5.1}, "of_the_methods_but_Hartree–Fock": {"spread_in_%_of_r²SCAN's_distance": 0.2, "against_ZBL": "all stop the atoms farther apart"}}]}, "momentum_transfer_cross_section": {"about": "The classical scattering integral of 1 − cos θ over the impact area, at that energy in the centre-of-mass frame, by our own quadrature. A calculated curve counts only where it's positive, so the pair's attraction is left out. The nuclear stopping is the energy that the moving atom loses to one at rest, integrated over the impact area, and so is that area times half its loss in a head-on collision. It's for the elements' mean masses, and leaves out electronic stopping.", "values": [{"energy_eV": 100, "area_Å²": {"r²SCAN": 5.37, "LDA": 5.28, "PBE0": 5.35, "ωB97M-V": 5.37, "Hartree–Fock": 5.49, "MP2": 5.35, "CCSD(T)": 5.39, "ZBL": 5.34, "Kr–C": 4.83, "Molière": 5.3}, "formulas'_errors_in_%_of_r²SCAN's_area": {"ZBL": -0.4, "Kr–C": -10.0, "Molière": -1.3}, "nuclear_stopping": {"Zr on Sn": {"energy_in_the_laboratory_eV": 177, "eV_Å²": {"r²SCAN": 466.0, "ZBL": 464.0}}, "Sn on Zr": {"energy_in_the_laboratory_eV": 230, "eV_Å²": {"r²SCAN": 607.0, "ZBL": 604.0}}}}, {"energy_eV": 300, "area_Å²": {"r²SCAN": 3.33, "LDA": 3.31, "PBE0": 3.33, "ωB97M-V": 3.34, "Hartree–Fock": 3.36, "MP2": 3.33, "CCSD(T)": 3.34, "ZBL": 3.3, "Kr–C": 3.07, "Molière": 3.5}, "formulas'_errors_in_%_of_r²SCAN's_area": {"ZBL": -0.9, "Kr–C": -7.8, "Molière": 4.9}, "nuclear_stopping": {"Zr on Sn": {"energy_in_the_laboratory_eV": 531, "eV_Å²": {"r²SCAN": 869.0, "ZBL": 862.0}}, "Sn on Zr": {"energy_in_the_laboratory_eV": 690, "eV_Å²": {"r²SCAN": 1130.0, "ZBL": 1120.0}}}}, {"energy_eV": 1000, "area_Å²": {"r²SCAN": 1.86, "LDA": 1.85, "PBE0": 1.85, "ωB97M-V": 1.86, "Hartree–Fock": 1.86, "MP2": 1.86, "CCSD(T)": 1.86, "ZBL": 1.82, "Kr–C": 1.72, "Molière": 2.02}, "formulas'_errors_in_%_of_r²SCAN's_area": {"ZBL": -1.8, "Kr–C": -7.5, "Molière": 9.0}, "nuclear_stopping": {"Zr on Sn": {"energy_in_the_laboratory_eV": 1768, "eV_Å²": {"r²SCAN": 1610.0, "ZBL": 1580.0}}, "Sn on Zr": {"energy_in_the_laboratory_eV": 2301, "eV_Å²": {"r²SCAN": 2100.0, "ZBL": 2060.0}}}}, {"energy_eV": 3000, "area_Å²": {"r²SCAN": 0.994, "LDA": 0.991, "PBE0": 0.994, "ωB97M-V": 0.994, "Hartree–Fock": 0.997, "MP2": 0.995, "CCSD(T)": 0.996, "ZBL": 0.973, "Kr–C": 0.923, "Molière": 1.09}, "formulas'_errors_in_%_of_r²SCAN's_area": {"ZBL": -2.2, "Kr–C": -7.1, "Molière": 9.8}, "nuclear_stopping": {"Zr on Sn": {"energy_in_the_laboratory_eV": 5305, "eV_Å²": {"r²SCAN": 2590.0, "ZBL": 2540.0}}, "Sn on Zr": {"energy_in_the_laboratory_eV": 6904, "eV_Å²": {"r²SCAN": 3370.0, "ZBL": 3300.0}}}}]}, "electronic_states": {"about": "In r²SCAN. The screening is the energy as a share of the bare nuclei's repulsion. The spin is the excess of electrons with one spin over those with the other, or 2S. Where S² is well over S(S + 1), the determinant mixes several spin states, and its spin needn't be the true ground state's. Other methods' spins are given where their lowest configuration's differs. A dipole is positive if the second atom's end is. The next configuration's energy is over the lowest's, and is given only where one that was run lies within 1 eV. It has to differ in its numbers of σ, π, δ or φ electrons, or of doubly filled orbitals.", "values": [{"distance_Å": 0.3, "screening": 0.121, "electrons": "33 σ, 38 π, 15 δ, 4 φ", "spin": 4, "S²": 6.01, "highest_filled_level_eV": -3.97, "dipole_D": -1.25, "next_configuration_eV": 0.09, "starts_tried": 25}, {"distance_Å": 0.35, "screening": 0.0973, "electrons": "34 σ, 38 π, 14 δ, 4 φ", "spin": 4, "S²": 6.01, "highest_filled_level_eV": -4.74, "dipole_D": -3.04, "spin_in_other_methods": {"LDA": 2}, "next_configuration_eV": 0.16, "starts_tried": 25}, {"distance_Å": 0.4, "screening": 0.0765, "electrons": "36 σ, 36 π, 14 δ, 4 φ", "spin": 2, "S²": 2.01, "highest_filled_level_eV": -3.92, "dipole_D": 0.75, "spin_in_other_methods": {"Hartree–Fock": 4}, "next_configuration_eV": 0.22, "starts_tried": 26}, {"distance_Å": 0.45, "screening": 0.0612, "electrons": "36 σ, 36 π, 14 δ, 4 φ", "spin": 0, "S²": 1.25, "highest_filled_level_eV": -3.86, "dipole_D": -1.2, "spin_in_other_methods": {"LDA": 2, "PBE0": 2, "ωB97M-V": 2, "Hartree–Fock": 4, "MP2": 2}, "next_configuration_eV": 0.64, "starts_tried": 27}, {"distance_Å": 0.5, "screening": 0.0502, "electrons": "36 σ, 38 π, 14 δ, 2 φ", "spin": 6, "S²": 12.02, "highest_filled_level_eV": -4.84, "dipole_D": -3.72, "starts_tried": 26}, {"distance_Å": 0.6, "screening": 0.0348, "electrons": "36 σ, 39 π, 15 δ", "spin": 2, "S²": 2.02, "highest_filled_level_eV": -3.98, "dipole_D": -4.63, "next_configuration_eV": 0.06, "starts_tried": 27}, {"distance_Å": 0.7, "screening": 0.0241, "electrons": "36 σ, 40 π, 14 δ", "spin": 2, "S²": 2.0, "highest_filled_level_eV": -4.29, "dipole_D": -5.21, "next_configuration_eV": 0.28, "starts_tried": 22}, {"distance_Å": 0.8, "screening": 0.0164, "electrons": "36 σ, 40 π, 14 δ", "spin": 2, "S²": 2.0, "highest_filled_level_eV": -4.23, "dipole_D": -5.28, "next_configuration_eV": 0.48, "starts_tried": 20}, {"distance_Å": 0.9, "screening": 0.0114, "electrons": "36 σ, 40 π, 14 δ", "spin": 2, "S²": 2.01, "highest_filled_level_eV": -4.26, "dipole_D": -5.83, "next_configuration_eV": 0.43, "starts_tried": 19}, {"distance_Å": 1.0, "screening": 0.00814, "electrons": "36 σ, 40 π, 14 δ", "spin": 2, "S²": 2.01, "highest_filled_level_eV": -4.26, "dipole_D": -6.32, "next_configuration_eV": 0.49, "starts_tried": 20}, {"distance_Å": 1.1, "screening": 0.00594, "electrons": "36 σ, 40 π, 14 δ", "spin": 2, "S²": 2.01, "highest_filled_level_eV": -4.24, "dipole_D": -6.47, "next_configuration_eV": 0.78, "starts_tried": 22}, {"distance_Å": 1.2, "screening": 0.00437, "electrons": "36 σ, 40 π, 14 δ", "spin": 2, "S²": 2.01, "highest_filled_level_eV": -4.24, "dipole_D": -6.22, "next_configuration_eV": 0.8, "starts_tried": 43}, {"distance_Å": 1.3, "screening": 0.0032, "electrons": "36 σ, 40 π, 14 δ", "spin": 2, "S²": 2.02, "highest_filled_level_eV": -3.97, "dipole_D": -5.76, "next_configuration_eV": 0.75, "starts_tried": 37}, {"distance_Å": 1.4, "screening": 0.00233, "electrons": "36 σ, 40 π, 14 δ", "spin": 2, "S²": 2.02, "highest_filled_level_eV": -3.46, "dipole_D": -5.28, "next_configuration_eV": 0.1, "starts_tried": 36}, {"distance_Å": 1.5, "screening": 0.00167, "electrons": "37 σ, 40 π, 13 δ", "spin": 2, "S²": 2.01, "highest_filled_level_eV": -4.07, "dipole_D": -2.61, "next_configuration_eV": 0.42, "starts_tried": 27}, {"distance_Å": 1.6, "screening": 0.00117, "electrons": "37 σ, 40 π, 13 δ", "spin": 2, "S²": 2.01, "highest_filled_level_eV": -4.04, "dipole_D": -2.51, "next_configuration_eV": 0.82, "starts_tried": 27}, {"distance_Å": 1.8, "screening": 0.000538, "electrons": "37 σ, 40 π, 13 δ", "spin": 2, "S²": 2.02, "highest_filled_level_eV": -3.88, "dipole_D": -1.94, "next_configuration_eV": 0.41, "starts_tried": 35}, {"distance_Å": 2.0, "screening": 0.000174, "electrons": "38 σ, 40 π, 12 δ", "spin": 2, "S²": 2.02, "highest_filled_level_eV": -4.1, "dipole_D": -2.79, "next_configuration_eV": 0.22, "starts_tried": 40}, {"distance_Å": 2.2, "screening": -2.65e-05, "electrons": "38 σ, 40 π, 12 δ", "spin": 2, "S²": 2.04, "highest_filled_level_eV": -4.12, "dipole_D": -3.49, "spin_in_other_methods": {"LDA": 0, "ωB97M-V": 0, "Hartree–Fock": 4, "MP2": 0, "CCSD(T)": 0}, "next_configuration_eV": 0.21, "starts_tried": 41}, {"distance_Å": 2.4, "screening": -0.000127, "electrons": "38 σ, 39 π, 13 δ", "spin": 4, "S²": 6.09, "highest_filled_level_eV": -3.85, "dipole_D": -3.4, "spin_in_other_methods": {"LDA": 0, "PBE0": 0, "ωB97M-V": 2, "MP2": 2, "CCSD(T)": 2}, "next_configuration_eV": 0.01, "starts_tried": 47}]}, "convergence_with_the_basis": [{"distance_Å": 0.5, "r²SCAN_eV": {"double_zeta": 2912.7, "triple_zeta": 2890.1, "quadruple_zeta": 2879.2}, "triple_over_quadruple_in_%": 0.4}, {"distance_Å": 0.9, "r²SCAN_eV": {"double_zeta": 367.4, "triple_zeta": 364.1, "quadruple_zeta": 362.8}, "triple_over_quadruple_in_%": 0.4}, {"distance_Å": 1.5, "r²SCAN_eV": {"double_zeta": 32.23, "triple_zeta": 32.04, "quadruple_zeta": 31.82}, "triple_over_quadruple_in_%": 0.7}, {"distance_Å": 2.0, "r²SCAN_eV": {"double_zeta": 2.475, "triple_zeta": 2.501, "quadruple_zeta": 2.481}, "triple_over_quadruple_in_%": 0.8}], "against_VASP": {"about": "How close VASP's PAW files can come. These are other runs than those above: r²SCAN without spin and with Fermi smearing of 0.3 eV, for the pair and its atoms, so that both codes treat spin and occupations alike. The values are free energies. VASP had its PBE-made files, a cubic box of 11 Å and the stated cutoff. Its error is against PySCF with all electrons, and includes those of its frozen cores, its overlapping spheres, its cutoff and its box, and that of PySCF's basis. The box's reached 3.5% in tests with Cs, at 3 eV. VASP's error is given as a percentage only where the all-electron repulsion is over 3 eV. A null is a run that didn't converge or finish, as VASP's may not where its spheres overlap far.", "values": [{"distance_Å": 1.0, "all_electrons_eV": 233.7, "VASP_eV": {"Zr_sv and Sn at 400 eV": 132.1, "Zr_sv and Sn_d at 400 eV": 150.5, "Zr_sv_GW and Sn_sv_GW at 900 eV": 258.1}, "error_in_%": {"Zr_sv and Sn at 400 eV": -43.5, "Zr_sv and Sn_d at 400 eV": -35.6, "Zr_sv_GW and Sn_sv_GW at 900 eV": 10.5}}, {"distance_Å": 1.1, "all_electrons_eV": 155.0, "VASP_eV": {"Zr_sv and Sn at 400 eV": 95.2, "Zr_sv and Sn_d at 400 eV": 106.0, "Zr_sv_GW and Sn_sv_GW at 900 eV": 165.7}, "error_in_%": {"Zr_sv and Sn at 400 eV": -38.6, "Zr_sv and Sn_d at 400 eV": -31.6, "Zr_sv_GW and Sn_sv_GW at 900 eV": 6.9}}, {"distance_Å": 1.2, "all_electrons_eV": 104.4, "VASP_eV": {"Zr_sv and Sn at 400 eV": 69.25, "Zr_sv and Sn_d at 400 eV": 76.45, "Zr_sv_GW and Sn_sv_GW at 900 eV": 108.2}, "error_in_%": {"Zr_sv and Sn at 400 eV": -33.7, "Zr_sv and Sn_d at 400 eV": -26.8, "Zr_sv_GW and Sn_sv_GW at 900 eV": 3.7}}, {"distance_Å": 1.3, "all_electrons_eV": 70.53, "VASP_eV": {"Zr_sv and Sn at 400 eV": 51.04, "Zr_sv and Sn_d at 400 eV": 55.14, "Zr_sv_GW and Sn_sv_GW at 900 eV": 71.7}, "error_in_%": {"Zr_sv and Sn at 400 eV": -27.6, "Zr_sv and Sn_d at 400 eV": -21.8, "Zr_sv_GW and Sn_sv_GW at 900 eV": 1.7}}, {"distance_Å": 1.4, "all_electrons_eV": 47.45, "VASP_eV": {"Zr_sv and Sn at 400 eV": 37.67, "Zr_sv and Sn_d at 400 eV": 39.42, "Zr_sv_GW and Sn_sv_GW at 900 eV": 47.7}, "error_in_%": {"Zr_sv and Sn at 400 eV": -20.6, "Zr_sv and Sn_d at 400 eV": -16.9, "Zr_sv_GW and Sn_sv_GW at 900 eV": 0.5}}, {"distance_Å": 1.5, "all_electrons_eV": 31.62, "VASP_eV": {"Zr_sv and Sn at 400 eV": 27.11, "Zr_sv and Sn_d at 400 eV": 27.76, "Zr_sv_GW and Sn_sv_GW at 900 eV": 31.59}, "error_in_%": {"Zr_sv and Sn at 400 eV": -14.3, "Zr_sv and Sn_d at 400 eV": -12.2, "Zr_sv_GW and Sn_sv_GW at 900 eV": -0.1}}, {"distance_Å": 1.6, "all_electrons_eV": 20.75, "VASP_eV": {"Zr_sv and Sn at 400 eV": 18.68, "Zr_sv and Sn_d at 400 eV": 19.08, "Zr_sv_GW and Sn_sv_GW at 900 eV": 20.66}, "error_in_%": {"Zr_sv and Sn at 400 eV": -10.0, "Zr_sv and Sn_d at 400 eV": -8.0, "Zr_sv_GW and Sn_sv_GW at 900 eV": -0.4}}, {"distance_Å": 1.8, "all_electrons_eV": 8.034, "VASP_eV": {"Zr_sv and Sn at 400 eV": 7.517, "Zr_sv and Sn_d at 400 eV": 7.899, "Zr_sv_GW and Sn_sv_GW at 900 eV": 7.977}, "error_in_%": {"Zr_sv and Sn at 400 eV": -6.4, "Zr_sv and Sn_d at 400 eV": -1.7, "Zr_sv_GW and Sn_sv_GW at 900 eV": -0.7}}, {"distance_Å": 2.0, "all_electrons_eV": 1.786, "VASP_eV": {"Zr_sv and Sn at 400 eV": 1.695, "Zr_sv and Sn_d at 400 eV": 1.834, "Zr_sv_GW and Sn_sv_GW at 900 eV": 1.767}}, {"distance_Å": 2.2, "all_electrons_eV": -1.199, "VASP_eV": {"Zr_sv and Sn at 400 eV": -1.196, "Zr_sv and Sn_d at 400 eV": -1.163, "Zr_sv_GW and Sn_sv_GW at 900 eV": -1.195}}, {"distance_Å": 2.4, "all_electrons_eV": -2.462, "VASP_eV": {"Zr_sv and Sn at 400 eV": -2.45, "Zr_sv and Sn_d at 400 eV": -2.435, "Zr_sv_GW and Sn_sv_GW at 900 eV": -2.447}}]}, "notes_on_the_results": {"doubts": ["At 0.45, 1.8 Å a coupled-cluster amplitude is over 0.25, so one determinant describes the pair poorly, and MP2 and CCSD(T) are less sure there."]}, "run_times": ["a free atom's levels in PySCF, in r²SCAN and then Hartree–Fock, to choose its frozen core, 2 runs (1 atoms): 7 to 9 s each on 16 vCPUs (AMD EPYC).", "all-electron runs of a free atom in PySCF: a search of its configurations in r²SCAN, and then LDA, PBE0, ωB97M-V, Hartree–Fock, MP2 and CCSD(T), 2 runs (1 atoms): 31 to 171 s each on 16 vCPUs (AMD EPYC, Intel Xeon).", "all-electron runs of the pair at each distance in PySCF: a search of its configurations in r²SCAN, and then LDA, PBE0, ωB97M-V, Hartree–Fock, MP2 and CCSD(T) (2 atoms): 7,749 s on 32 vCPUs (AMD EPYC).", "a search of the pair's configurations, in all-electron Hartree–Fock in PySCF (2 atoms): 4,691 s on 16 vCPUs (AMD EPYC).", "all-electron runs of a free atom in PySCF, from each high-spin filling of its s and d orbitals: r²SCAN, LDA, PBE0, ωB97M-V, Hartree–Fock, MP2 and CCSD(T) (1 atoms): 260 s on 16 vCPUs (AMD EPYC).", "all-electron r²SCAN single points without spin in PySCF, of the pair and its atoms (2 atoms): 157 s on 16 vCPUs (AMD EPYC)."]}